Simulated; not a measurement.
{"formula": "Mg2ZnAl", "space_group": "Pmmm", "property": "electric field gradients and quadrupole couplings", "method": {"name": "r²SCAN", "program": "dft", "known_error": "In our tests on 74 crystals, 83 quadrupole couplings of various elements lay typically 10% from the measured ones, and within 25% four times in five, though small ones can be far off."}, "notes": ["The gradients are for atoms at rest. Vzz is the tensor's principal value of largest size. A coupling is the size of eQVzz/h, for the isotope's tabulated quadrupole moment Q (Stone, IAEA, INDC(NDS)-0833, 2021)."], "caution": "Some of these results are doubtful; see the notes after them.", "values": {"sites": {"Mg": {"Vzz_1e21_V_per_m2": -0.06, "asymmetry": 0.38, "isotope": "25Mg", "quadrupole_coupling_size_MHz": 0.288, "highest_NQR_line_MHz": 0.084}, "Zn": {"Vzz_1e21_V_per_m2": 0.77, "asymmetry": 0.36, "isotope": "67Zn", "quadrupole_coupling_size_MHz": 2.27, "highest_NQR_line_MHz": 0.665}, "Al": {"Vzz_1e21_V_per_m2": -0.7, "asymmetry": 0.49, "Vzz_axis": "along b", "isotope": "27Al", "quadrupole_coupling_size_MHz": 2.48, "highest_NQR_line_MHz": 0.714}}}, "structure": {"cell": {"a": 2.983, "b": 4.128, "c": 5.91}, "sites": [["Mg", "2q", 0, 0, 0.246], ["Zn", "1f", 0.5, 0.5, 0], ["Al", "1h", 0.5, 0.5, 0.5]], "relaxed_in": "r²SCAN", "starting_structure": "a calculated one from the Alexandria database"}, "ground_state": {"method": "r²SCAN", "program": "dft", "energy_above_hull_meV_per_atom": 66, "magnetic_order": "none"}, "notes_on_the_results": {"notes": ["By Löwdin's projections, Al's p orbital along the axis of Vzz holds 1.18 electrons, and the two across it 1.01 each on average. These counts move charge from anions to cations, so they compare only between sites with like neighbours, and to about 0.03 electron. In our tests an imbalance of under 0.2 electron followed the gradient poorly.", "At Mg and Zn, a coarser mesh of k-points may change the gradient by up to a quarter, or by 0.04 × 10²¹ V/m² where it is small.", "The remaining notes are on the crystal's structure and ground state.", "The crystal's relaxation began in space group P2/m with 4 atoms in the primitive cell, and ended within 0.03 Å of the higher symmetry of space group Pmmm.", "Another structure of this formula, one from Alexandria in space group Pm, lies 20 meV per atom below the crystal."]}, "run_times": {"this_property": ["r²SCAN single point with electric field gradients, 2 runs (4 atoms): 5 s (5,320 k-points) and 10 s (13,832 k-points) on 16 vCPUs (AMD EPYC).", "r²SCAN single point (4 atoms, 2,816 k-points): 26 s on 4 vCPUs (Intel Xeon).", "Together these used 5.7 vCPU-minutes."]}}